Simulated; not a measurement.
{"formula": "BiMnO3", "space_group": "C2/c", "property": "relaxed structure and ground state", "method": {"name": "optB88-vdW", "program": "VASP 6.6.1", "in_general": "The crystal is relaxed with density functional theory in VASP, a plane-wave PAW code, using optB88-vdW, a nonlocal van der Waals functional, with spin. DFT starts from a learned potential's guess (PET-MAD or PET-OMat) where that lies near the starting structure, and from the starting structure too where the guess goes far. A few collinear magnetic orders are tried wherever a moment survives, and the relaxation keeps the starting symmetry unless such an order lowers it. All this is at 0 K, for perfectly ordered crystals, without zero-point energy, spin–orbit coupling or a Hubbard U. VASP gives the energies, forces and stresses, and our own optimiser moves the atoms and the cell, with the stress corrected for the finite cutoff.", "caveats": ["This functional's exchange is a GGA's, which makes a magnetic insulator's gap far too narrow, or closes it. In our test rev-vdW-DF2 gave NiCl₂ 1.0 eV, where HSE06 gave 4.2.", "The ground state's runs didn't search the filling of the open d or f shell, so a state of lower energy, perhaps with a gap, may have been missed."]}, "notes": ["This functional's exchange is a GGA's, which makes a magnetic insulator's gap far too narrow, or closes it. In our test rev-vdW-DF2 gave NiCl₂ 1.0 eV, where HSE06 gave 4.2."], "structure": {"cell": {"a": 9.598, "b": 5.563, "c": 9.732, "beta": 108.86}, "sites": [["Bi", "8f", 0.1333, 0.2163, 0.628], ["Mn", "4c", 0.25, 0.25, 0], ["Mn", "4e", 0, 0.2361, 0.25], ["O", "8f", 0.0883, 0.195, 0.0854], ["O", "8f", 0.1531, 0.4642, 0.3711], ["O", "8f", 0.1474, 0.032, 0.8422]], "relaxed_in": "optB88-vdW", "starting_structure": "a calculated one from the Materials Project", "before_relaxation": {"space_group": "C2/c", "cell": {"a": 9.709, "b": 5.7, "c": 10, "beta": 110.85}, "sites": [["Bi", "8f", 0.137, 0.2177, 0.6236], ["Mn", "4c", 0.25, 0.25, 0], ["Mn", "4e", 0, 0.213, 0.25], ["O", "8f", 0.096, 0.1747, 0.079], ["O", "8f", 0.1464, 0.4334, 0.3716], ["O", "8f", 0.1494, 0.0433, 0.8344]]}}, "values": {"volume_Å3_per_atom": 12.29, "density_g_per_cm3": 8.43, "formation_energy_eV_per_atom": -1.642, "band_gap_eV": 0.0, "magnetic_order": "ferromagnetic", "net_spin_moment_μB_per_formula_unit": 4.0, "largest_atomic_spin_moment_μB": 3.41}, "notes_on_the_results": {"notes": ["Relaxed BiMnO₃: space group C2/c, 20 atoms in the primitive cell, 12.29 Å³ per atom, 8.43 g/cm³", "Neighbours: Bi has 8 O at 2.28 to 2.98 Å [2 more O at 3.15 to 3.22 Å]. Mn1 has 6 O (2 at 1.96, 2 at 2.01 and 2 at 2.05 Å) [MnO₆ octahedron, angles 84 to 96°]. Mn2 has 6 O (2 at 2.01 and 4 at 2.05 Å) [MnO₆ octahedron, angles 82 to 102°]. O1 has 2 Mn at 2.01 and 2.05 Å (151° apart) and 2 Bi at 2.34 and 2.45 Å. O2 has 2 Mn at 2.01 and 2.05 Å (162° apart) and 3 Bi (1 at 2.28, 1 at 2.91 and 1 at 2.92 Å). O3 has 2 Mn at 1.96 and 2.05 Å (154° apart) and 3 Bi (1 at 2.29, 1 at 2.68 and 1 at 2.98 Å). The shortest Bi–Mn distance is 3.22 Å, Bi–Bi 3.80 Å and Mn–Mn 3.90 Å.", "Formation energy: −1.642 eV per atom, from rhombohedral Bi (space group R-3m), antiferromagnetic γ-Mn (space group I4/mmm, not its usual form) and O₂ molecules.", "Magnetism: ferromagnetic, with a net moment of 4.00 μB per formula unit (μ₀M = 0.758 T). The pairs that O bridges at over 140° are Mn–O–Mn at 3.90 to 4.01 Å (151 to 162°). The moments within atomic spheres, whose radii are about 0.4 of each atom's shortest bond and so grow with it, are Mn1 3.16, Mn2 3.41, O1 0.05, O2 0.06, O3 0.04 μB.", "This is the lowest state found from 15 collinear starts. On the structure relaxed from parallel spins, rougher runs with fewer k-points give the states these energies in meV per Mn, by the share of pairs that are opposed: parallel, 0; none of Mn1–Mn2 at 3.90 Å, half at 3.93 Å, none at 4.01 Å and half of Mn2–Mn2 at 5.53 Å, +14.3; half of Mn1–Mn2 at 3.90 Å, half at 3.93 Å, half at 4.01 Å and all of Mn2–Mn2 at 5.53 Å, +50; all of Mn1–Mn2 at 3.90 Å, all at 3.93 Å, all at 4.01 Å and none of Mn2–Mn2 at 5.53 Å, +243. With each relaxed and with the full k-points, the best other state of short period (none of Mn1–Mn2 at 3.90 Å, all at 3.93 Å, none at 4.01 Å and all of Mn2–Mn2 at 5.53 Å) lies 25 meV per Mn higher. An order that turns over less often, as with two layers up and two down, or unevenly, as with one spin in four, lies closer to parallel spins, at +12.4 meV per Mn with the full k-points, but isn't counted as the best other state. The list leaves out further states, from +56 up.", "Band gap (optB88-vdW): none, as the valence and conduction bands overlap, by at least 0.35 eV. The density of states at the Fermi level, averaged over about 0.1 eV, is 0.13 per eV per atom. Its spin polarisation is 100%, in favour of the majority spin. It is a half-metal: the minority spin has a gap of 2.34 eV, with the Fermi level 2.07 eV above the gap's lower edge."]}, "run_times": {"this_calculation": ["VASP, optB88-vdW single point, 21 runs (spin-polarised): from 1.7 min (20 atoms, 24 k-points, light settings) to 2.7 h (80 atoms, 48 k-points) on 32 vCPUs, summing to 5.9 h.", "The learned potential PET-OMat, finite-difference Hessian to precondition DFT's relaxation, 5 runs: from 10 s (20 atoms) to 25 s (80 atoms) on 4 vCPUs, summing to 74 s.", "VASP, optB88-vdW relaxation, 4 runs (spin-polarised): from 38 min (20 atoms, 42 k-points, 9 steps) to 5.0 h (40 atoms, 48 k-points, 10 steps) on 32 vCPUs, summing to 9.3 h.", "VASP, optB88-vdW relaxation, unfinished (80 atoms, 24 k-points, spin-polarised): 10 h on 32 vCPUs (AMD EPYC).", "VASP, optB88-vdW single point with band energies (20 atoms, 192 k-points, bands at 318 k-points, spin-polarised): 26 min on 32 vCPUs (AMD EPYC).", "Together these used 823 vCPU-hours."]}}